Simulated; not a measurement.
{"formula": "Li3InSb2", "space_group": "Ibam", "property": "band gap", "method": {"name": "HSE06, without phonons or spin–orbit coupling, but for the values that name the coupling", "program": "dft", "known_error": "In our tests HSE06 closed several narrow gaps, of up to 0.3 eV, and an optical one of 0.75 eV. A zero can also be false where the real crystal has a lower symmetry."}, "caution": "The crystal's structure or ground state is in some doubt; see the notes after the results.", "values": {"band_gap_eV": 0.0, "band_gap_with_spin_orbit_eV": 0.0}, "structure": {"cell": {"a": 5.777, "b": 14.341, "c": 7.023}, "sites": [["Li", "4a", 0, 0, 0.25], ["Li", "8j", 0.2481, 0.3204, 0], ["In", "4b", 0.5, 0, 0.25], ["Sb", "8j", 0.2458, 0.1229, 0]], "relaxed_in": "r²SCAN", "starting_structure": "a calculated one from the Open Quantum Materials Database"}, "ground_state": {"method": "r²SCAN", "program": "dft", "energy_above_hull_meV_per_atom": 55, "band_gap_eV": 0.0, "band_gap_with_spin_orbit_eV": 0.0, "magnetic_order": "none"}, "notes_on_the_results": {"notes": ["The bands touch, cross or nearly do, so any gap is under 0.05 eV.", "The band edges aren't followed once the gap has closed, so how far the bands overlap or have crossed is unknown.", "When HSE06 is made self-consistent with spin–orbit coupling, any gap is still under 0.05 eV.", "The remaining notes are on the crystal's structure and ground state.", "The ground state's bands, in r²SCAN, touch or overlap only slightly, and that functional can close a real gap."]}, "run_times": {"this_property": ["HSE06 single point (12 atoms, 48 k-points): 26 s on 16 vCPUs (Intel Xeon).", "HSE06+SOC single point (12 atoms, 48 k-points): 4.0 min on 16 vCPUs (Intel Xeon).", "Together these used 71 vCPU-minutes."]}}